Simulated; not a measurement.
{"material": "amorphous As₂₇Ge₂₂Te₅₁", "family": "infrared chalcogenide glasses", "design": {"base": "Te", "second": "As", "second_percent": 27, "third": "Ge", "third_percent": 22, "fourth": null, "fourth_percent": 0}, "nominal_atomic_percent": {"As": 27.0, "Ge": 22.0, "Te": 51.0}, "method": "One cell of this glass, which learned potentials quenched from the melt and DFT then relaxed. One cell's values scatter about the glass's. The melts were cooled under a load, which was chosen to bring six trial glasses near their measured densities. So fast a quench leaves more disorder than a real glass has, and the composition may really crystallise or unmix. VASP then calculated the cells in r²SCAN+rVV10 at one k-point, without spin. A learned potential proposes how the ions follow a strain or a field, and directions in which it slides are pinned. That can leave one cell's modulus a fifth too high. The moduli are Voigt's averages, an upper bound. Neighbours are counted within 0.4 Å of the sum of their covalent radii but not across four-membered rings, and their means are over the atoms. The mean bond length averages each kind of bond's median. The formation energy is from the elements' crystals and molecules, with no correction. The electrons' responses are plain r²SCAN's. The spectrum is of independent electrons on a finer mesh, with the empty bands raised by HSE06's shift. Tauc's line is fitted where α is 100,000 to 400,000 per cm. The index is at 1550 nm, from that spectrum alone. The index leaves out the defects' absorption, below the Tauc gap or under 0.25 eV in r²SCAN. A nearly gapless cell's index can be a fifth from the others'.", "check_against_measurements": {"summary": "Against measurements on chalcogenide films and glasses, this method's mean error, and its root-mean-square error in a change, were: density 3% low and 4% (32 cases, and 1 with no value); Young's modulus 14% low and 20% (32 cases); index 7% high and 11% (18 cases); dielectric constant κ 4% high and 24% (8 cases, and 2 with no value); Tauc gap 22% low and 29% (27 cases). Over amorphous materials of all sorts, they were 1% high and 2% for 50 bond lengths, and 1% high and 13% for 53 coordination numbers. Between like materials the Tauc gap did no better than predicting no change. There were too few cases to judge dielectric constant κ. No formation energy or thermal conductivity was compared.", "properties": {"density": {"bar": "met", "least_change_taken_as_resolved": "10%"}, "Young's modulus": {"bar": "missed, with an error in a change of 20%, against a bar of 13% and 44% for predicting no change", "least_change_taken_as_resolved": "22%"}, "refractive index": {"bar": "missed, with an error in a change of 11%, against a bar of 3.5% and 22% for predicting no change", "least_change_taken_as_resolved": "13%"}, "mean bond length": {"bar": "missed, with an error in a change of 2.7% among films, against a bar of 2% and 22% for predicting no change", "least_change_taken_as_resolved": "4%"}, "mean coordination number": {"bar": "missed, with an error in a change of 13% (15% among films), against a bar of 10% and 69% for predicting no change", "least_change_taken_as_resolved": "17%"}}, "failed": {"Tauc gap, between like materials": "an error in a change of 29%, against a bar of 9% and 24% for predicting no change"}}, "atoms_in_the_cell": {"As": 28, "Ge": 22, "Te": 52}, "density_g_per_cm3": 5.299, "youngs_modulus_gpa": 24.928, "mean_coordination": 2.784, "mean_bond_length_angstrom": 2.618, "formation_energy_ev_per_atom": 0.082, "bulk_modulus_gpa": 20.165, "shear_modulus_gpa": 9.632, "failures": [], "structure_from_the_learned_potential": {"cubic_cell_side_angstrom": 14.724, "positions_angstrom": {"As": [[0.785, 4.521, 1.56], [11.47, 3.168, 9.997], [3.112, 3.802, 1.317], [10.837, 3.84, 0.766], [2.052, 1.726, 6.14], [13.12, 11.491, 6.533], [2.557, 13.019, 8.491], [11.166, 8.007, 12.817], [1.86, 1.748, 13.616], [7.574, 9.639, 6.033], [12.464, 11.118, 0.043], [1.396, 7.035, 5.475], [4.707, 12.311, 4.777], [12.052, 8.301, 1.738], [10.01, 11.496, 14.468], [1.513, 4.982, 4.107], [12.539, 6.806, 14.529], [10.236, 11.992, 12.017], [12.191, 3.345, 2.835], [2.878, 9.421, 12.715], [12.423, 1.172, 6.277], [0.246, 3.05, 5.052], [11.954, 7.379, 7.551], [8.511, 10.12, 3.741], [14.117, 7.938, 3.108], [3.862, 4.503, 3.583], [5.165, 10.198, 12.089], [9.595, 14.582, 0.179]], "Ge": [[0.072, 10.333, 3.188], [5.083, 6.286, 11.323], [9.831, 10.12, 6.872], [11.308, 14.145, 4.761], [8.969, 6.503, 10.251], [4.898, 12.299, 8.804], [3.342, 5.572, 14.281], [8.692, 7.639, 3.628], [8.982, 2.257, 0.31], [1.91, 10.672, 9.314], [13.606, 4.143, 9.191], [6.332, 9.568, 2.708], [3.257, 9.934, 0.416], [5.87, 0.546, 1.606], [3.77, 2.154, 4.401], [0.857, 6.993, 1.411], [14.325, 7.932, 8.13], [4.154, 1.802, 12.627], [11.985, 0.437, 0.283], [7.506, 3.008, 9.24], [11.218, 1.246, 8.481], [2.575, 12.496, 6.094]], "Te": [[4.435, 9.7, 4.532], [9.829, 4.583, 8.539], [3.442, 0.354, 2.544], [9.148, 0.774, 3.955], [13.68, 6.468, 10.387], [0.107, 7.858, 13.824], [6.261, 7.961, 12.927], [1.13, 4.243, 13.335], [5.582, 11.148, 0.767], [1.798, 11.639, 11.858], [1.474, 11.561, 1.383], [1.105, 10.323, 5.669], [10.529, 3.176, 4.891], [2.567, 6.715, 10.709], [10.589, 12.582, 7.07], [8.044, 7.006, 6.053], [13.055, 0.873, 2.641], [5.305, 4.223, 13.031], [13.448, 13.395, 13.801], [2.962, 4.993, 8.591], [3.665, 6.905, 6.602], [6.517, 6.259, 9.166], [10.373, 8.926, 9.15], [9.342, 9.005, 14.493], [6.425, 12.687, 6.712], [5.609, 14.64, 13.803], [6.967, 2.922, 1.828], [12.485, 14.168, 9.898], [1.076, 14.308, 4.892], [6.232, 13.579, 10.616], [6.282, 3.737, 6.902], [13.602, 4.734, 6.618], [0.284, 0.851, 11.653], [1.009, 2.625, 9.626], [5.983, 1.414, 5.481], [14.103, 14.079, 7.564], [11.845, 9.094, 5.505], [8.386, 2.68, 12.486], [12.439, 2.691, 13.798], [12.712, 10.072, 12.297], [4.954, 9.759, 9.475], [4.544, 1.275, 10.12], [8.719, 0.633, 8.567], [9.708, 14.641, 12.252], [12.762, 12.001, 3.344], [6.733, 7.074, 2.017], [7.37, 13.397, 2.668], [3.265, 7.782, 1.919], [13.773, 10.513, 9.005], [10.903, 6.39, 3.152], [8.142, 11.089, 10.751], [9.02, 5.4, 12.696]]}}, "structure_relaxed_by_dft": {"cubic_cell_side_angstrom": 14.793, "positions_angstrom": {"As": [[0.427, 4.798, 1.557], [11.49, 3.025, 10.004], [2.545, 3.637, 1.063], [10.779, 3.994, 0.575], [1.915, 1.903, 5.862], [12.966, 11.644, 6.172], [2.636, 12.973, 8.565], [10.977, 8.047, 13.057], [1.841, 1.57, 13.412], [7.603, 9.482, 6.417], [12.492, 11.301, 0.025], [0.589, 6.942, 6.539], [4.686, 12.206, 4.757], [12.212, 8.594, 1.769], [10.029, 11.757, 14.666], [1.414, 5.135, 3.838], [12.61, 7.028, 14.656], [10.362, 12.162, 12.219], [12.118, 3.604, 2.697], [3.1, 9.635, 12.884], [12.553, 1.298, 6.317], [0.13, 3.192, 4.718], [11.925, 7.254, 7.798], [8.521, 10.033, 4.133], [14.3, 8.129, 3.031], [3.685, 4.437, 3.149], [5.41, 10.298, 12.285], [9.6, 14.767, 14.784]], "Ge": [[0.315, 10.434, 3.256], [5.253, 6.334, 11.643], [9.829, 10.191, 7.29], [11.23, 14.723, 4.626], [9.069, 6.408, 10.209], [4.993, 12.315, 8.848], [3.015, 5.395, 14.101], [8.823, 7.593, 3.858], [8.937, 2.38, 0.067], [2.163, 10.608, 9.554], [13.653, 3.958, 9.225], [6.366, 9.496, 3.015], [3.472, 10.054, 0.527], [6.063, 0.481, 1.611], [3.704, 2.193, 4.188], [0.874, 7.229, 1.193], [14.187, 7.787, 8.575], [4.308, 1.61, 12.783], [11.974, 0.612, 0.2], [7.434, 3.126, 9.001], [11.243, 1.113, 8.445], [2.609, 12.509, 6.148]], "Te": [[4.335, 9.606, 4.662], [9.904, 4.476, 8.493], [3.604, 0.258, 2.446], [9.014, 1.241, 4.143], [13.947, 6.146, 10.65], [14.774, 8.249, 13.74], [6.468, 8.063, 13.166], [1.448, 3.92, 12.449], [5.842, 11.132, 1.021], [2.062, 11.856, 11.989], [1.65, 11.709, 1.43], [1.121, 10.338, 5.79], [10.589, 3.638, 4.832], [2.855, 7.061, 10.922], [10.469, 12.603, 6.348], [8.395, 6.901, 6.322], [12.926, 1.081, 2.65], [5.341, 4.193, 13.323], [13.666, 13.62, 14.212], [2.832, 4.83, 9.261], [3.052, 6.041, 6.778], [6.566, 6.254, 9.375], [10.431, 8.758, 9.577], [9.366, 9.221, 14.765], [6.432, 12.632, 6.668], [5.803, 14.492, 13.913], [6.916, 2.979, 1.651], [12.369, 13.874, 9.668], [1.121, 14.359, 4.832], [6.317, 13.78, 10.535], [6.418, 3.927, 6.526], [13.725, 4.816, 6.578], [0.231, 0.476, 11.488], [0.715, 2.064, 9.278], [5.604, 1.397, 5.759], [14.028, 14.044, 7.303], [11.688, 8.957, 5.813], [8.317, 2.668, 12.322], [12.575, 2.876, 13.863], [12.563, 10.59, 12.281], [5.449, 9.831, 9.658], [4.668, 1.243, 10.207], [8.715, 0.678, 8.528], [9.793, 0.162, 12.103], [13.08, 12.071, 3.52], [6.829, 7.005, 2.306], [7.699, 13.654, 2.856], [3.373, 7.73, 1.704], [14.247, 10.301, 9.152], [11.097, 6.575, 3.097], [8.481, 11.037, 10.821], [9.606, 5.697, 12.666]]}}, "run_times": ["melt and quench on a learned NEP in LAMMPS, and an anneal on PET-MAD-S 1.6, 6 runs (96 to 102 atoms): 670 to 713 s each on 4 vCPUs (Intel Xeon).", "r²SCAN+rVV10 relaxation in VASP, 6 runs (96 to 102 atoms): 452 to 2,444 s each on 16 vCPUs (AMD EPYC, Intel Xeon).", "r²SCAN response to a field in VASP, 3 runs (96 to 102 atoms): 1,798 to 3,105 s each on 16 vCPUs (AMD EPYC, Intel Xeon).", "r²SCAN+rVV10 force constants in VASP, 3 runs (96 to 102 atoms): 465 to 714 s each on 16 vCPUs (AMD EPYC).", "r²SCAN+rVV10 elastic constants in VASP, 6 runs (96 to 102 atoms): 564 to 1,083 s each on 16 vCPUs (AMD EPYC, Intel Xeon).", "HSE06 levels in VASP, 4 runs (96 to 102 atoms): 144 to 196 s each on 16 vCPUs (AMD EPYC, Intel Xeon).", "r²SCAN optical spectrum in VASP, 4 runs (96 to 102 atoms): 462 to 579 s each on 16 vCPUs (AMD EPYC).", "r²SCAN response to a field in VASP, with no result: 63 s on 16 vCPUs (AMD EPYC)."]}